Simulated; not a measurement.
{"series": "Ions by the loss of NH3 from MMe2(NH3), in the gas", "what_changes": "the central atom, M", "about": "These values are gathered from the members' own records, and the series may have further members that aren't given here. A pair of members is compared in the methods that have both. The methods disagree on it if two put it in opposite orders, each by more than any stated margin, and it's otherwise too close to tell if one is within that margin. Signs are counted likewise. A percentage is null where the mean size is within the margin. Agreement between methods doesn't show that they're right.", "quantities": [{"quantity": "the threshold at 0 K of dissociative ionisation, in eV", "methods_and_checks": ["A threshold is the least energy that an electron has to bring for the parts at rest, with no barrier or resonance calculated, and a negative one means that the step gives out energy. Single points in PySCF, in a triple-zeta basis with diffuse functions (quadruple zeta for CCSD(T)), on ωB97X-D3(BJ) structures, with a shared spin–orbit shift and, unless the value is vertical, zero-point energy. A member may never have been made. Each ion has the lowest form that any start reached. Other isomers weren't searched for, and may lie lower. The check that follows covers only the members that are marked as within it. On 16 measured thresholds of dissociative ionisation (of halomethanes, three hydrides and three carbonyls), ωB97M-V is off by a mean of 0.25 eV (2.1%), which passes the limit of 3% that was set beforehand, as do its trends."], "members": [{"member": "e⁻ + ZnMe2(NH3) → ZnMe2⁺ + NH3 + 2 e⁻", "ωB97M-V": 9.3, "PBE0-D3(BJ)": 9.07, "r²SCAN-D4": 9.03, "B2GP-PLYP-D3(BJ)": 9.16, "CCSD(T)": 9.3}, {"member": "e⁻ + BMe2(NH3) → BMe2⁺ + NH3 + 2 e⁻", "ωB97M-V": 6.65, "PBE0-D3(BJ)": 6.97, "r²SCAN-D4": 6.96, "B2GP-PLYP-D3(BJ)": 6.76, "CCSD(T)": 6.89}, {"member": "e⁻ + AlMe2(NH3) → AlMe2⁺ + NH3 + 2 e⁻", "ωB97M-V": 6.79, "PBE0-D3(BJ)": 7.06, "r²SCAN-D4": 7.14, "B2GP-PLYP-D3(BJ)": 6.92, "CCSD(T)": 7.04}, {"member": "e⁻ + GaMe2(NH3) → GaMe2⁺ + NH3 + 2 e⁻", "ωB97M-V": 6.41, "PBE0-D3(BJ)": 6.47, "r²SCAN-D4": 6.6, "B2GP-PLYP-D3(BJ)": 6.42, "CCSD(T)": 6.54}, {"member": "e⁻ + InMe2(NH3) → InMe2⁺ + NH3 + 2 e⁻", "ωB97M-V": 6.32, "PBE0-D3(BJ)": 6.3, "r²SCAN-D4": 6.43, "B2GP-PLYP-D3(BJ)": 6.27, "CCSD(T)": 6.37}], "agreement": {"margin": 0.05, "all methods": {"on_each_member's_sign": {"agree": 5, "disagree": 0}, "on_each_pair's_order": {"agree": 10, "disagree": 0}}, "PBE0-D3(BJ) against ωB97M-V": {"on_each_member's_sign": {"agree": 5, "disagree": 0}, "on_each_pair's_order": {"agree": 10, "disagree": 0}, "mean_difference": 0.08, "mean_absolute_difference_as_percent_of_the_mean_size": 2.5, "mean_absolute_difference_in_changes_between_members_as_percent_of_their_mean_size": 21.9}, "r²SCAN-D4 against ωB97M-V": {"on_each_member's_sign": {"agree": 5, "disagree": 0}, "on_each_pair's_order": {"agree": 10, "disagree": 0}, "mean_difference": 0.138, "mean_absolute_difference_as_percent_of_the_mean_size": 3.5, "mean_absolute_difference_in_changes_between_members_as_percent_of_their_mean_size": 22.7}, "B2GP-PLYP-D3(BJ) against ωB97M-V": {"on_each_member's_sign": {"agree": 5, "disagree": 0}, "on_each_pair's_order": {"agree": 10, "disagree": 0}, "mean_difference": 0.012, "mean_absolute_difference_as_percent_of_the_mean_size": 1.2, "mean_absolute_difference_in_changes_between_members_as_percent_of_their_mean_size": 11.0}, "CCSD(T) against ωB97M-V": {"on_each_member's_sign": {"agree": 5, "disagree": 0}, "on_each_pair's_order": {"agree": 10, "disagree": 0}, "mean_difference": 0.134, "mean_absolute_difference_as_percent_of_the_mean_size": 1.9, "mean_absolute_difference_in_changes_between_members_as_percent_of_their_mean_size": 10.9}}}, {"quantity": "the threshold at 0 K of dissociative attachment, with the electron on what remains, in eV", "methods_and_checks": ["A threshold is the least energy that an electron has to bring for the parts at rest, with no barrier or resonance calculated, and a negative one means that the step gives out energy. Single points in PySCF, in a triple-zeta basis with diffuse functions (quadruple zeta for CCSD(T)), on ωB97X-D3(BJ) structures, with a shared spin–orbit shift and, unless the value is vertical, zero-point energy. A member may never have been made. Each ion has the lowest form that any start reached. Other isomers weren't searched for, and may lie lower. Thresholds of attachment aren't checked against measurements."], "members": [{"member": "e⁻ + BMe2(NH3) → BMe2⁻ + NH3", "ωB97M-V": 0.73, "PBE0-D3(BJ)": 1.01, "r²SCAN-D4": 1.0, "B2GP-PLYP-D3(BJ)": 0.81, "CCSD(T)": 0.66}, {"member": "e⁻ + AlMe2(NH3) → AlMe2⁻ + NH3", "ωB97M-V": -0.13, "PBE0-D3(BJ)": 0.09, "r²SCAN-D4": 0.16, "B2GP-PLYP-D3(BJ)": 0.01, "CCSD(T)": -0.11}, {"member": "e⁻ + GaMe2(NH3) → GaMe2⁻ + NH3", "ωB97M-V": -0.45, "PBE0-D3(BJ)": -0.33, "r²SCAN-D4": -0.29, "B2GP-PLYP-D3(BJ)": -0.38, "CCSD(T)": -0.46}, {"member": "e⁻ + InMe2(NH3) → InMe2⁻ + NH3", "ωB97M-V": -0.73, "PBE0-D3(BJ)": -0.66, "r²SCAN-D4": -0.64, "B2GP-PLYP-D3(BJ)": -0.75, "CCSD(T)": -0.81}], "agreement": {"margin": 0.05, "all methods": {"on_each_member's_sign": {"agree": 3, "disagree": 1}, "on_each_pair's_order": {"agree": 6, "disagree": 0}}, "PBE0-D3(BJ) against ωB97M-V": {"on_each_member's_sign": {"agree": 3, "disagree": 1}, "on_each_pair's_order": {"agree": 6, "disagree": 0}, "mean_difference": 0.172, "mean_absolute_difference_as_percent_of_the_mean_size": 33.8, "mean_absolute_difference_in_changes_between_members_as_percent_of_their_mean_size": 15.5}, "r²SCAN-D4 against ωB97M-V": {"on_each_member's_sign": {"agree": 3, "disagree": 1}, "on_each_pair's_order": {"agree": 6, "disagree": 0}, "mean_difference": 0.203, "mean_absolute_difference_as_percent_of_the_mean_size": 39.7, "mean_absolute_difference_in_changes_between_members_as_percent_of_their_mean_size": 15.1}, "B2GP-PLYP-D3(BJ) against ωB97M-V": {"on_each_member's_sign": {"agree": 3, "disagree": 0, "too_close_to_tell": 1}, "on_each_pair's_order": {"agree": 6, "disagree": 0}, "mean_difference": 0.0675, "mean_absolute_difference_as_percent_of_the_mean_size": 15.2, "mean_absolute_difference_in_changes_between_members_as_percent_of_their_mean_size": 10.4}, "CCSD(T) against ωB97M-V": {"on_each_member's_sign": {"agree": 4, "disagree": 0}, "on_each_pair's_order": {"agree": 6, "disagree": 0}, "mean_difference": -0.035, "mean_absolute_difference_as_percent_of_the_mean_size": 8.8, "mean_absolute_difference_in_changes_between_members_as_percent_of_their_mean_size": 7.7}}}]}